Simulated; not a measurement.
{"material": "amorphous SiO₂/largely crystalline HfO₂ with an oxide layer of Sc, at 10.9×10¹⁴ cations/cm²", "family": "thinner and thicker dipole layers between amorphous silica and largely crystalline hafnia", "design": {"dopant": "Sc", "codopant": null, "share": 50, "cations": 12}, "added_cations_1e14_per_cm2": {"Sc": 10.88}, "method": "Learned potentials made this structure. NEP89 quenched the two films, and PET-MAD relaxed them, and then, with every mass set to 25 u, melted the middle of the stack at 5000 K, held it at 3200 K for 4.5 ps, cooled it to 1400 K in 9 ps and then to 100 K, and relaxed it. r²SCAN at 500 eV (PAW, Γ point, dipole correction) then relaxed it for up to 12 steps, towards 0.12 eV/Å. Atoms tagged 0 stayed where the potentials put them, and those tagged 2 moved as one body. The undoped stacks' and crystalline oxides' values were calculated beforehand in the DFT code, with the same PAW files. A threshold shift is the vacuum step of a blank, which is the same stack with a layer of HfO₂, less this stack's. The blank's layer has as many cations as this one. What HSE06 adds to the blank is taken from a blank with eight. No cell was tested for whether bonds still join the silica to the hafnia.", "check_against_measurements": "At this dose the method failed its check. With La, Al and Y, mean shifts from the blank were 0.37 V off, where predicting no shift gives 0.29, though the three came out in the measured order. From the stack with no layer, which wasn't the check's zero, they were 0.20 V off. The measured values were interpolated or scaled from other doses, and the other elements and quantities are unchecked at this one. Measured with Sc alone, in other stacks: −0.05 V for a whole film of its oxide, with fixed charge taken out (Adachi et al., ECS Transactions 11(4), 157, 2007).", "limits": "There is no silicon channel, gate metal or fixed charge, and the layer was put at the interface by hand. The potentials have no explicit long-range electrostatics. PET-MAD's energies favour large dipoles more than r²SCAN's do, so it probably exaggerates differences between layers. The slab's free faces can set its gap. The melt's height is fixed by an assumed volume for each oxide, which the added thickness mostly repeats.", "note": "This is one small glass. Its step scatters from glass to glass by 0.6 to 1.2 V, depending on the layer, so only the mean of many is a prediction. A state's shares are as the DFT code divides it among the atoms, and another division would give other shares.", "zero_of_the_shifts": "The blank only adds HfO₂ to HfO₂, which should shift nothing, yet its vacuum step lies 0.41 ± 0.05 V from that of the stack with no layer, for an unknown cause. So the zero of these shifts is unsure by about that much, and those from the blank were mostly more negative than the measured ones. This layer's mean shift is negative from the blank and positive from the stack with no layer, so the calculation doesn't show which way it moves a threshold.", "threshold_shift_of_all_cells_V": {"mean": -0.152, "standard_error": 0.078, "cells": 127, "mean_from_the_stack_with_no_layer": 0.263}, "r2SCAN": {"vacuum_step_hafnia_less_silica_eV": -2.007, "slab_gap_eV": 3.983, "highest_filled_state_shares": {"Si": 0.04, "O": 0.94, "Hf": 0.01, "Sc": 0.02}, "lowest_empty_state_shares": {"Si": 0.0, "O": 0.36, "Hf": 0.19, "Sc": 0.44}, "threshold_shift_V": 0.185, "largest_force_left_eV_per_angstrom": 0.106, "dopants": {"Sc": {"effective_coordination_number": 4.97, "oxygen_bond_angstrom": 2.094, "share_of_its_oxygens_on_Si": 0.32, "share_of_its_oxygens_on_Hf": 0.6}}, "Si_O_Si_bridges": 42, "oxygens_on_one_Si": 12, "O_O_bonds": 0}, "structure_from_the_learned_potentials": {"cell_angstrom": [10.5, 10.5, 30.0], "elements": "Si Si Si O O O O O Si O O O O O O O O O Si O Si O O O Si O O O O O Si O Si O O Si Si O Si Si Si O O O Si O O O Si O O Si O Si Si O O O O O O O O Si O O O Si Si O Si Si Hf O O Hf Hf O Hf O O O O O O Hf O Hf O Hf Hf O O Hf Hf O O O O Hf O O Hf O O O O Hf Hf Hf O Hf O O O O O Hf O O O O O Hf O Hf Hf O Hf O O O Hf O Hf O O O O O Hf O O O Sc O O O Sc O O Sc O O O O O Sc Sc O O O O O Sc O O Sc Sc Sc Sc O Sc Sc", "tags": "101000110010010110110100101010110101100011110110011011010001100101011000122122212221121222221212122211121121112211112121112121221111222221211121111111111111111111111111111111", "positions_angstrom": [[5.943, 8.484, 11.322], [5.356, 6.507, 5.949], [5.194, 2.513, 9.134], [4.18, 5.397, 5.788], [1.628, 4.806, 5.716], [1.114, 8.47, 7.883], [4.838, 4.174, 9.323], [5.531, 6.104, 14.425], [8.049, 5.33, 6.161], [6.78, 2.412, 8.614], [10.221, 0.45, 12.652], [6.089, 2.103, 6.097], [2.906, 4.525, 8.012], [7.263, 3.31, 14.355], [0.042, 10.028, 6.084], [6.54, 2.579, 17.454], [7.476, 8.241, 11.741], [6.75, 5.894, 5.356], [3.558, 5.34, 9.182], [5.421, 10.014, 11.427], [1.043, 8.726, 6.291], [5.598, 7.98, 9.813], [2.514, 9.02, 5.732], [9.442, 9.755, 8.417], [0.626, 1.931, 9.511], [4.476, 9.098, 7.635], [1.965, 9.605, 12.489], [7.927, 3.803, 6.669], [1.357, 1.423, 14.564], [8.487, 1.21, 6.866], [9.334, 3.868, 10.66], [1.264, 0.871, 10.531], [0.017, 8.71, 9.041], [0.166, 4.561, 11.323], [3.513, 2.834, 6.075], [10.305, 1.322, 14.035], [8.502, 3.835, 13.381], [0.571, 7.324, 5.63], [4.574, 1.642, 6.448], [4.758, 7.742, 8.469], [6.12, 2.12, 14.234], [9.658, 2.435, 10.009], [4.821, 1.9, 10.578], [8.474, 4.517, 16.394], [0.358, 5.767, 6.069], [1.626, 3.178, 9.717], [0.31, 9.103, 10.577], [5.62, 6.753, 7.532], [9.351, 6.058, 8.595], [2.69, 5.358, 10.541], [8.782, 4.928, 9.592], [4.083, 9.208, 6.054], [3.579, 8.084, 14.541], [1.736, 4.138, 11.042], [9.804, 0.37, 7.288], [9.708, 7.354, 9.418], [4.896, 7.964, 5.33], [0.142, 5.61, 7.69], [4.504, 1.344, 8.053], [6.219, 1.626, 12.727], [5.919, 8.711, 14.716], [0.369, 1.413, 7.993], [4.37, 0.25, 5.63], [5.005, 7.551, 13.932], [9.456, 5.36, 5.334], [10.409, 6.606, 16.802], [3.315, 7.041, 8.635], [0.832, 10.238, 11.607], [4.95, 0.974, 11.903], [8.207, 6.273, 7.481], [3.06, 4.377, 6.389], [7.349, 2.369, 7.078], [3.141, 4.948, 16.841], [9.936, 5.21, 24.614], [6.439, 8.017, 24.669], [8.164, 10.434, 20.582], [1.189, 9.168, 24.238], [9.938, 10.46, 24.615], [8.186, 3.918, 24.243], [2.915, 1.062, 20.844], [1.188, 7.698, 22.848], [1.186, 5.174, 22.656], [2.936, 5.211, 24.61], [1.051, 6.792, 19.206], [9.742, 9.223, 20.121], [2.938, 1.335, 23.14], [3.806, 10.446, 16.046], [8.189, 9.167, 24.243], [6.434, 2.768, 24.67], [6.436, 1.331, 23.145], [1.187, 3.918, 24.238], [8.185, 2.447, 22.856], [6.82, 4.149, 20.149], [2.938, 6.584, 23.14], [8.227, 5.578, 20.45], [4.696, 10.424, 22.657], [3.16, 6.974, 17.048], [2.938, 8.021, 24.665], [4.693, 5.175, 22.658], [4.688, 3.918, 24.24], [4.394, 3.421, 20.006], [2.341, 3.506, 12.362], [1.105, 5.226, 20.46], [8.188, 7.697, 22.854], [8.166, 1.453, 19.259], [1.192, 1.16, 18.769], [8.186, 5.171, 22.66], [10.444, 7.92, 15.295], [10.095, 7.947, 18.515], [1.218, 10.236, 20.355], [4.69, 7.699, 22.852], [9.935, 1.332, 23.142], [2.959, 6.048, 20.906], [6.475, 6.521, 21.032], [9.971, 6.283, 21.125], [6.32, 1.125, 21.037], [8.187, 10.422, 22.66], [6.268, 2.386, 19.407], [6.437, 5.208, 24.617], [9.648, 4.456, 19.315], [1.83, 4.504, 18.266], [8.426, 7.826, 14.828], [1.186, 10.424, 22.656], [6.303, 7.784, 18.643], [9.94, 8.02, 24.666], [4.586, 10.151, 20.365], [4.691, 9.168, 24.24], [1.185, 2.447, 22.849], [2.801, 2.482, 19.184], [6.319, 6.8, 16.933], [8.249, 7.036, 19.026], [10.028, 1.09, 21.021], [6.439, 6.582, 23.144], [4.688, 2.449, 22.85], [9.936, 6.583, 23.142], [6.438, 10.458, 24.619], [2.939, 10.461, 24.608], [6.522, 9.361, 17.284], [2.935, 2.77, 24.664], [1.238, 9.224, 18.457], [4.895, 5.239, 20.587], [2.852, 9.027, 20.622], [9.938, 2.77, 24.667], [9.383, 0.717, 15.262], [4.889, 1.47, 16.711], [9.494, 9.192, 16.952], [4.76, 6.365, 19.012], [0.112, 7.493, 13.427], [0.449, 0.161, 16.874], [4.744, 2.678, 14.876], [6.658, 1.037, 15.345], [2.757, 9.991, 14.19], [1.197, 9.449, 15.502], [4.649, 1.086, 18.875], [3.65, 2.954, 17.352], [9.734, 2.876, 13.872], [1.302, 3.247, 20.35], [7.508, 9.566, 15.644], [4.484, 8.618, 16.41], [6.555, 9.248, 20.195], [2.172, 4.373, 15.329], [4.458, 8.887, 18.655], [3.756, 1.018, 13.001], [9.988, 2.509, 17.32], [10.07, 2.393, 19.407], [4.996, 7.618, 12.323], [8.226, 3.628, 11.812], [10.245, 4.614, 17.29], [8.825, 7.243, 12.79], [2.783, 2.836, 14.077], [8.209, 2.524, 16.313], [8.536, 5.412, 13.668], [7.262, 5.986, 15.445], [2.933, 7.576, 19.037]]}, "structure_after_r2SCAN": {"cell_angstrom": [10.5, 10.5, 30.0], "elements": "Si Si Si O O O O O Si O O O O O O O O O Si O Si O O O Si O O O O O Si O Si O O Si Si O Si Si Si O O O Si O O O Si O O Si O Si Si O O O O O O O O Si O O O Si Si O Si Si Hf O O Hf Hf O Hf O O O O O O Hf O Hf O Hf Hf O O Hf Hf O O O O Hf O O Hf O O O O Hf Hf Hf O Hf O O O O O Hf O O O O O Hf O Hf Hf O Hf O O O Hf O Hf O O O O O Hf O O O Sc O O O Sc O O Sc O O O O O Sc Sc O O O O O Sc O O Sc Sc Sc Sc O Sc Sc", "tags": "101000110010010110110100101010110101100011110110011011010001100101011000122122212221121222221212122211121121112211112121112121221111222221211121111111111111111111111111111111", "positions_angstrom": [[6.159, 8.453, 11.239], [5.356, 6.507, 5.949], [5.208, 2.512, 9.119], [4.18, 5.397, 5.788], [1.628, 4.806, 5.716], [1.114, 8.47, 7.883], [4.856, 4.163, 9.297], [5.909, 6.069, 14.329], [8.049, 5.33, 6.161], [6.78, 2.412, 8.614], [10.493, 0.415, 12.623], [6.089, 2.103, 6.097], [2.906, 4.525, 8.012], [7.586, 3.279, 14.332], [0.042, 10.028, 6.084], [6.888, 2.529, 17.361], [7.696, 8.154, 11.609], [6.75, 5.894, 5.356], [3.588, 5.337, 9.167], [5.729, 10.013, 11.381], [1.043, 8.726, 6.291], [5.662, 7.977, 9.769], [2.514, 9.02, 5.732], [9.442, 9.755, 8.417], [0.712, 1.899, 9.496], [4.476, 9.098, 7.635], [2.24, 9.58, 12.363], [7.927, 3.803, 6.669], [1.639, 1.397, 14.533], [8.487, 1.21, 6.866], [9.434, 3.847, 10.638], [1.422, 0.801, 10.422], [0.017, 8.71, 9.041], [0.26, 4.56, 11.298], [3.513, 2.834, 6.075], [10.598, 1.323, 13.971], [8.789, 3.828, 13.335], [0.571, 7.324, 5.63], [4.574, 1.642, 6.448], [4.758, 7.742, 8.469], [6.427, 2.11, 14.154], [9.764, 2.386, 10.065], [4.916, 1.884, 10.571], [8.839, 4.488, 16.302], [0.358, 5.767, 6.069], [1.698, 3.153, 9.699], [0.37, 9.072, 10.58], [5.62, 6.753, 7.532], [9.351, 6.058, 8.595], [2.762, 5.341, 10.55], [8.845, 4.888, 9.577], [4.083, 9.208, 6.054], [3.902, 8.015, 14.499], [1.824, 4.104, 11.026], [9.804, 0.37, 7.288], [9.706, 7.352, 9.427], [4.896, 7.964, 5.33], [0.142, 5.61, 7.69], [4.504, 1.344, 8.053], [6.48, 1.657, 12.634], [6.234, 8.679, 14.634], [0.369, 1.413, 7.993], [4.37, 0.25, 5.63], [5.329, 7.505, 13.87], [9.456, 5.36, 5.334], [10.763, 6.57, 16.667], [3.315, 7.041, 8.635], [1.048, 10.193, 11.541], [5.211, 0.953, 11.856], [8.207, 6.273, 7.481], [3.06, 4.377, 6.389], [7.349, 2.369, 7.078], [3.5, 4.878, 16.738], [10.335, 5.135, 24.5], [6.839, 7.942, 24.556], [8.562, 10.391, 20.464], [1.589, 9.093, 24.125], [10.337, 10.385, 24.502], [8.586, 3.842, 24.129], [3.304, 1.006, 20.737], [1.587, 7.623, 22.734], [1.586, 5.099, 22.542], [3.336, 5.135, 24.496], [1.428, 6.747, 19.087], [10.125, 9.178, 19.994], [3.337, 1.26, 23.026], [4.117, 10.398, 15.959], [8.589, 9.092, 24.129], [6.834, 2.692, 24.557], [6.836, 1.256, 23.031], [1.586, 3.843, 24.124], [8.585, 2.372, 22.743], [7.208, 4.107, 20.018], [3.338, 6.509, 23.026], [8.625, 5.536, 20.321], [5.095, 10.348, 22.544], [3.552, 6.896, 16.982], [3.338, 7.945, 24.552], [5.092, 5.1, 22.544], [5.087, 3.843, 24.126], [4.781, 3.358, 19.903], [2.436, 3.407, 12.312], [1.488, 5.174, 20.331], [8.588, 7.622, 22.74], [8.553, 1.409, 19.151], [1.575, 1.116, 18.646], [8.586, 5.096, 22.546], [10.757, 7.866, 15.144], [10.486, 7.909, 18.369], [1.596, 10.175, 20.229], [5.09, 7.624, 22.738], [10.335, 1.257, 23.029], [3.355, 5.993, 20.78], [6.872, 6.466, 20.924], [10.361, 6.227, 21.016], [6.714, 1.076, 20.934], [8.586, 10.347, 22.546], [6.641, 2.334, 19.308], [6.836, 5.133, 24.503], [10.04, 4.408, 19.208], [2.184, 4.46, 18.163], [8.751, 7.825, 14.677], [1.585, 10.348, 22.542], [6.688, 7.744, 18.548], [10.34, 7.945, 24.552], [4.971, 10.096, 20.255], [5.091, 9.093, 24.127], [1.585, 2.372, 22.735], [3.179, 2.42, 19.089], [6.698, 6.828, 16.815], [8.643, 6.999, 18.913], [10.424, 1.037, 20.913], [6.838, 6.507, 23.03], [5.088, 2.374, 22.737], [10.336, 6.508, 23.028], [6.838, 10.383, 24.505], [3.338, 10.386, 24.495], [6.867, 9.362, 17.196], [3.335, 2.695, 24.55], [1.607, 9.187, 18.327], [5.304, 5.17, 20.471], [3.225, 8.98, 20.514], [10.337, 2.695, 24.554], [9.675, 0.735, 15.2], [5.237, 1.407, 16.612], [9.85, 9.152, 16.823], [5.177, 6.294, 18.902], [0.41, 7.454, 13.274], [0.816, 0.123, 16.738], [5.056, 2.664, 14.804], [6.954, 0.994, 15.232], [3.076, 9.898, 14.079], [1.506, 9.395, 15.349], [5.032, 1.022, 18.77], [4.021, 2.913, 17.271], [10.044, 2.87, 13.752], [1.684, 3.198, 20.245], [7.839, 9.543, 15.544], [4.832, 8.574, 16.338], [6.951, 9.209, 20.094], [2.498, 4.314, 15.247], [4.838, 8.816, 18.58], [4.044, 0.962, 12.987], [10.362, 2.484, 17.215], [10.46, 2.35, 19.288], [5.233, 7.618, 12.275], [8.347, 3.632, 11.808], [10.624, 4.567, 17.163], [9.129, 7.206, 12.626], [3.076, 2.771, 13.981], [8.553, 2.49, 16.241], [8.874, 5.405, 13.607], [7.643, 5.99, 15.348], [3.332, 7.48, 18.959]]}, "run_times": ["melt and quench of 2 cells with the learned potential PET-MAD, 64 runs (174 atoms): 2,165 to 7,647 s each on 4 vCPUs (AMD EPYC, Intel Xeon).", "r²SCAN relaxation, 128 runs (174 atoms): 92 to 1,336 s each on 16 vCPUs (AMD EPYC, Intel Xeon).", "HSE06 single point, 4 runs (174 atoms): 486 to 856 s each on 16 vCPUs (AMD EPYC, Intel Xeon)."]}